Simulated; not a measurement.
{"formula": "GdPSe3S", "space_group": "P-1", "property": "magnetic ground state among collinear orders", "method": {"name": "r²SCAN+rVV10", "program": "dft", "known_error": "On compounds whose moments are Gd's in our tests, it told rightly whether a magnet has a net moment or is an antiferromagnet in 74 of 88, and gave a net moment to 14 of the 68 antiferromagnets. Its competing phases and elements may have used any of our builds. Put on one zero, their energies agreed within 0.13 meV per atom in nine of ten, but about one magnetic run in fifty ended in another state."}, "notes": ["The moments are spins alone, and a site's is that within a sphere whose radius is about 0.4 of its atom's shortest bond.", "The gap in r²SCAN+rVV10 is typically 20 to 30% too narrow, by our tests."], "caution": "Some of these results are doubtful; see the notes after them.", "values": {"magnetic_order": "antiferromagnetic", "kind_of_order_is_decided_in_this_method": false, "net_moment_μB_per_formula_unit": 0.0, "site_moments_μB": {"Gd": [6.99, -6.99]}, "list_of_orders": [{"order": "the ground state's order (spins opposed in all of the Gd–Gd pairs at 4.25 Å, none at 4.63 Å, none at 4.69 Å and none at 7.08 Å)", "energy_meV_per_magnetic_atom": -0.4}, {"order": "spins opposed in all of the Gd–Gd pairs at 4.25 Å, none at 4.63 Å, none at 4.69 Å and all at 7.08 Å", "energy_meV_per_magnetic_atom": -0.4}, {"order": "spins opposed in all of the Gd–Gd pairs at 4.25 Å, none at 4.63 Å, all at 4.69 Å and all at 7.08 Å", "energy_meV_per_magnetic_atom": -0.4}, {"order": "spins opposed in all of the Gd–Gd pairs at 4.25 Å, none at 4.63 Å, all at 4.69 Å and none at 7.08 Å", "energy_meV_per_magnetic_atom": -0.3}, {"order": "parallel spins", "energy_meV_per_magnetic_atom": 0}]}, "structure": {"cell": {"a": 6.599, "b": 6.74, "c": 7.076, "alpha": 88.02, "beta": 87.64, "gamma": 85.19}, "sites": [["Gd", "2i", 0.2064, 0.2121, 0.0623], ["P", "2i", 0.2973, 0.7571, 0.7931], ["Se", "2i", 0.1042, 0.5097, 0.7484], ["Se", "2i", 0.3741, 0.7651, 0.0973], ["Se", "2i", 0.4343, 0.2563, 0.3922], ["S", "2i", 0.0962, 0.0038, 0.7451]], "relaxed_in": "r²SCAN+rVV10", "starting_structure": "a calculated one from the Open Quantum Materials Database"}, "ground_state": {"method": "r²SCAN+rVV10", "program": "dft", "energy_above_hull_meV_per_atom": 5}, "notes_on_the_results": {"notes": ["By their coarse meshes of k-points, the list's energies can be several meV off.", "The lowest orders that were compared lie within 1 meV per magnetic atom of each other, so in this method the crystal would order only below about 10 K, if at all, unless other pairs of spins couple more strongly.", "The magnetic order is undecided, since the lowest states are too close to rank with confidence. One of them has a net moment of 7.0 μB per formula unit, and the values are for another. Spins are opposed in all of the Gd–Gd pairs at 4.25 Å and in none at 4.63 Å.", "This is the lowest state found from 21 collinear starts. The list's distances and energies, per Gd, are from rougher runs with fewer k-points, on the structure relaxed from parallel spins. With the full k-points, and relaxed only where that promised a gain, this state lies 0.4 meV per Gd below parallel spins. Relaxing this order promised next to no gain, so its structure is the one to which the parallel start relaxed. The gap depends on the order: in r²SCAN+rVV10 and on the same k-points, another state, with a net moment of 7.0 μB per formula unit, has a gap that is 0.12 eV narrower. The list leaves out further states, from −0.1 up."]}}